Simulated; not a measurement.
{"formula": "Ho8CoGa3", "space_group": "P6_3mc", "property": "plasma frequency and Fermi velocity", "method": {"name": "r²SCAN", "program": "Our DFT code and BoltzTraP2 26.3.1", "known_error": "In our tests on 28 metals, its plasma frequencies missed the measured ones by 13% in the median and were mostly too high, most of all in the magnets Fe and FeSn, at 1.7 and 2.6 times the measured."}, "notes": ["BoltzTraP2 interpolated the bands from 560 irreducible k-points. The sums over the Fermi surface are at 300 K, without spin–orbit coupling. The plasma frequency is Drude's, unscreened. All electrons are taken to have one mean free path λ, which isn't calculated. Correlations that make electrons heavier are left out.", "The remaining notes are on the crystal's structure and ground state.", "Ho is calculated as trivalent, with its 4f electrons held in the core, so their moment and levels are left out. Its PAW file is pslibrary's, regenerated with an added f projector that was set by agreement with VASP."], "caution": "Some of these results are doubtful; see the notes after them.", "values": {"plasma_frequency_eV": 0.21, "rms_fermi_velocity_1e5_m_per_s": 1.73, "resistivity_times_mean_free_path_1e-16_ohm_m2": null}, "structure": {"cell": {"a": 9.889, "c": 6.873}, "sites": [["Ho", "2a", 0, 0, 0], ["Ho", "2b", "1/3", "2/3", 0.0978], ["Ho", "6c", 0.1728, 0.8272, 0.7791], ["Ho", "6c", 0.4632, 0.5368, 0.4787], ["Co", "2b", "1/3", "2/3", 0.7122], ["Ga", "6c", 0.1638, 0.8362, 0.2281]], "relaxed_in": "r²SCAN", "starting_structure": "a calculated one from the Materials Project"}, "ground_state": {"method": "r²SCAN", "program": "our DFT code", "energy_above_hull_meV_per_atom": 0, "magnetic_order_without_4f_moments": "none"}, "notes_on_the_results": {"notes": ["On their own k-mesh, these sums have 0.014 states per eV and atom at the Fermi level.", "The resistivity times λ is 2500 × 10⁻¹⁶ Ω m² in the ab plane and 1900 along c, with a harmonic mean of 2200. A product of over 999 isn't given as a value, since it is only rough, and the k-mesh's noise can make it far too low.", "In this method it has few carriers, whose number rests on a slight overlap of the bands, so these figures are only rough.", "The remaining notes are on the crystal's structure and ground state.", "The ground state's bands, in r²SCAN, touch or overlap only slightly, and that functional can close a real gap."]}, "run_times": {"this_property": ["Our DFT code, r²SCAN single point with band energies, 9 runs (24 atoms, 96 k-points): from 28 s (bands at 20 k-points) to 3.5 min (bands at 560 k-points) on 16 vCPUs (AMD EPYC), summing to 17 min.", "BoltzTraP2, band interpolation and Boltzmann transport, 5 runs (24 atoms, 10 bands): from 2 s (48 irreducible k-points) to 6 s (560 irreducible k-points) on 4 vCPUs (Intel Xeon), summing to 16 s.", "Together these used 4.6 vCPU-hours."]}}